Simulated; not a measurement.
{"material": "amorphous SiO₂/largely crystalline HfO₂ with an oxide layer of 50% Dy and 50% Lu", "family": "dipole layers between amorphous silica and largely crystalline hafnia", "design": {"dopant": "Lu", "codopant": "Dy", "share": 50}, "added_cations_1e14_per_cm2": {"Dy": 3.63, "Lu": 3.63}, "method": "Learned potentials made this structure. NEP89 quenched the two films, and PET-MAD relaxed them, and then, with every mass set to 25 u, melted the middle of the stack at 5000 K, held it at 3200 K for 4.5 ps, cooled it to 1400 K in 9 ps and then to 100 K, and relaxed it. r²SCAN in our DFT code at 500 eV (PAW, Γ point, dipole correction) then relaxed it for up to 12 steps, towards 0.12 eV/Å. Atoms tagged 0 stayed where the potentials put them, and those tagged 2 moved as one body. The undoped stacks' and crystalline oxides' values were calculated beforehand in our DFT code, with the same PAW files. A threshold shift is the vacuum step of a blank, which is the same stack with a layer of HfO₂, less this stack's. The learned potential is poor for open 4f shells, so it melted Y in place of Dy, and only the DFT relaxation tells the two apart. There Dy is trivalent, with its 4f electrons held in the core, so their levels are left out of the gap.", "check_against_measurements": "This method missed its check: for six elements, differences between mean shifts were 0.32 V off, where 0.25 was allowed and predicting no change gives 0.44. That supports a large change's direction, and not its size. The other quantities are unchecked. Measured with Dy alone, in other stacks: about −0.25 V from a 1 nm cap, of which an unknown share reached the interface (Van Elshocht et al., Journal of Vacuum Science and Technology B 27, 209, 2009). No measured shift was compared for Lu.", "limits": "There is no silicon channel, gate metal or fixed charge, and the layer was put at the interface by hand. The potentials have no explicit long-range electrostatics. PET-MAD's energies favour large dipoles more than r²SCAN's do, so it probably exaggerates differences between layers. The slab's free faces can set its gap. The melt's height is fixed by an assumed volume for each oxide, which the added thickness mostly repeats.", "note": "This is one small glass. Its step scatters from glass to glass by 0.6 to 1.2 V, depending on the layer, so only the mean of many is a prediction. A state's shares are as our DFT code divides it among the atoms, and another division would give other shares.", "caution": "Some of these results are doubtful; see the notes after them.", "zero_of_the_shifts": "The blank only adds HfO₂ to HfO₂, which should shift nothing, yet its vacuum step lies 0.26 ± 0.05 V from that of the stack with no layer, for an unknown cause. So the zero of these shifts is unsure by about that much, and those from the blank were mostly more negative than the measured ones.", "threshold_shift_of_all_cells_V": {"mean": -0.386, "standard_error": 0.072, "cells": 128, "mean_from_the_stack_with_no_layer": -0.121}, "r2SCAN": {"vacuum_step_hafnia_less_silica_eV": -2.293, "slab_gap_eV": 3.67, "highest_filled_state_shares": {"Si": 0.02, "O": 0.9, "Hf": 0.0, "Dy": 0.0, "Lu": 0.08}, "lowest_empty_state_shares": {"Si": 0.0, "O": 0.39, "Hf": 0.61, "Dy": 0.0, "Lu": 0.0}, "threshold_shift_V": 0.687, "largest_force_left_eV_per_angstrom": 0.31, "dopants": {"Dy": {"effective_coordination_number": 5.74, "oxygen_bond_angstrom": 2.308, "share_of_its_oxygens_on_Si": 0.4, "share_of_its_oxygens_on_Hf": 0.6}, "Lu": {"effective_coordination_number": 5.4, "oxygen_bond_angstrom": 2.202, "share_of_its_oxygens_on_Si": 0.53, "share_of_its_oxygens_on_Hf": 0.53}}, "Si_O_Si_bridges": 42, "oxygens_on_one_Si": 12, "O_O_bonds": 0}, "structure_from_the_learned_potentials": {"cell_angstrom": [10.5, 10.5, 29.0], "elements": "Si Si O O Si O O Si O Si Si Si O O O O Si Si O O O O Si O O O O O Si O Si O O O O O Si O Si O Si O O O O O O O O O Si O Si Si Si Si O Si O O O O O Si Si O O O O O O Si O Hf O Hf O O O O O O O O O Hf O Hf Hf O O O O O O Hf Hf O Hf Hf O O O O O O Hf Hf O Hf Hf Hf O O Hf O Hf O O Hf O Hf O O Hf Hf O Hf O O O O O O Hf O O O O Hf O Hf O O O Dy O O Lu Dy O O O Dy O Lu O O O Lu Lu Dy O O", "tags": "01100001000110100010110101011010010101101011100000010111000111101101010122212111112121121221121211112112222111212221222222221211222111221122111111111111111111111111", "positions_angstrom": [[4.136, 7.156, 6.248], [7.76, 10.496, 12.204], [5.407, 2.574, 13.006], [8.192, 3.64, 8.566], [0.783, 10.255, 5.9], [3.46, 0.611, 8.932], [5.888, 6.121, 8.466], [4.213, 6.384, 11.704], [10.328, 5.417, 7.845], [1.398, 2.364, 6.393], [1.23, 7.497, 5.819], [8.596, 6.734, 13.494], [8.557, 9.532, 11.101], [1.045, 3.868, 5.969], [2.422, 3.259, 9.936], [9.166, 0.664, 8.765], [3.33, 0.616, 7.324], [4.938, 7.411, 8.863], [5.091, 6.192, 13.054], [4.761, 0.127, 6.785], [4.286, 0.519, 11.466], [0.381, 8.3, 11.538], [5.347, 4.935, 7.444], [1.995, 1.84, 14.445], [4.253, 4.158, 8.354], [6.607, 9.692, 12.986], [7.31, 9.97, 7.001], [1.419, 6.696, 9.773], [9.353, 8.145, 10.956], [4.71, 5.647, 6.129], [1.327, 2.551, 10.878], [0.608, 2.029, 7.774], [0.932, 1.259, 5.264], [1.737, 0.983, 10.975], [3.703, 7.352, 7.807], [4.028, 4.947, 10.989], [5.804, 9.42, 7.069], [5.065, 2.688, 10.353], [1.436, 3.329, 13.943], [8.168, 1.87, 6.619], [9.713, 2.264, 8.806], [9.794, 10.191, 6.496], [1.217, 3.214, 12.332], [6.939, 1.144, 11.36], [2.604, 9.114, 10.402], [0.265, 6.257, 5.376], [1.03, 7.616, 7.448], [5.348, 8.243, 6.001], [2.071, 10.156, 6.918], [5.714, 8.797, 8.573], [7.937, 3.423, 6.993], [10.336, 2.69, 10.213], [8.584, 0.428, 7.243], [3.062, 0.169, 10.449], [3.965, 3.771, 9.9], [1.805, 7.795, 10.933], [6.418, 3.913, 6.816], [10.377, 4.962, 6.282], [2.784, 7.264, 5.391], [4.743, 7.336, 10.467], [8.844, 0.613, 13.247], [2.417, 4.494, 14.364], [9.563, 5.162, 18.118], [0.256, 6.779, 8.613], [0.516, 7.646, 14.799], [8.559, 7.079, 11.919], [2.973, 2.084, 6.695], [9.523, 7.538, 9.417], [0.846, 8.879, 5.049], [2.744, 7.058, 12.032], [8.918, 4.305, 6.038], [5.436, 1.719, 11.618], [3.474, 0.252, 23.887], [10.094, 7.249, 22.424], [5.96, 2.0, 22.124], [8.411, 5.294, 19.687], [5.958, 5.499, 22.131], [4.684, 3.804, 15.936], [6.887, 9.868, 16.479], [4.322, 10.15, 15.404], [7.311, 4.122, 16.25], [4.335, 9.23, 18.144], [0.709, 8.998, 22.131], [6.754, 5.837, 18.585], [0.707, 5.5, 22.137], [3.151, 8.796, 16.318], [2.046, 10.345, 16.885], [2.181, 2.0, 23.516], [6.006, 10.467, 18.175], [8.723, 3.748, 23.892], [8.684, 2.005, 21.928], [7.467, 3.401, 19.169], [9.847, 0.176, 20.276], [3.436, 2.007, 21.932], [9.568, 9.071, 18.142], [10.094, 3.75, 22.421], [3.571, 2.074, 19.618], [0.119, 9.18, 14.533], [0.911, 3.818, 18.59], [8.793, 2.023, 19.829], [5.959, 8.999, 22.128], [1.474, 5.67, 19.491], [10.294, 2.071, 18.492], [3.435, 8.998, 21.935], [3.472, 3.749, 23.89], [8.681, 5.499, 21.935], [2.18, 5.498, 23.52], [3.153, 9.283, 19.861], [7.519, 0.482, 19.347], [8.49, 9.071, 19.818], [2.18, 8.998, 23.519], [0.563, 0.13, 18.253], [8.723, 0.252, 23.882], [8.721, 7.249, 23.894], [7.429, 8.998, 23.516], [9.329, 7.185, 20.105], [10.097, 0.25, 22.415], [6.282, 3.748, 23.942], [3.432, 5.499, 21.934], [7.431, 2.0, 23.512], [3.471, 7.249, 23.889], [4.847, 0.25, 22.417], [6.284, 0.251, 23.942], [1.032, 3.748, 23.948], [3.347, 5.284, 19.902], [7.429, 5.498, 23.519], [9.822, 3.81, 20.326], [6.003, 3.93, 17.68], [1.034, 0.25, 23.942], [1.031, 7.252, 23.951], [6.281, 7.25, 23.944], [1.351, 8.843, 19.244], [4.679, 0.273, 20.232], [4.361, 5.266, 18.075], [4.843, 3.749, 22.416], [8.683, 8.996, 21.933], [4.736, 3.744, 20.259], [2.224, 3.508, 20.134], [0.709, 2.001, 22.128], [4.844, 7.247, 22.418], [4.954, 7.424, 16.18], [5.239, 7.208, 18.2], [4.272, 7.249, 20.12], [1.195, 4.876, 16.881], [2.118, 7.499, 15.039], [0.528, 7.085, 18.24], [5.174, 1.863, 17.957], [10.195, 7.278, 16.205], [10.476, 0.898, 14.475], [3.516, 1.751, 16.007], [10.433, 3.267, 14.639], [8.007, 5.288, 13.91], [6.714, 8.544, 18.979], [5.949, 4.35, 14.088], [2.545, 2.609, 17.832], [8.915, 9.174, 16.076], [9.957, 0.478, 16.45], [7.951, 7.823, 14.543], [10.236, 6.537, 13.873], [3.065, 5.5, 16.093], [5.966, 8.868, 14.687], [9.429, 4.855, 15.763], [2.186, 0.584, 19.625], [2.78, 7.252, 17.614]]}, "structure_after_r2SCAN": {"cell_angstrom": [10.5, 10.5, 29.0], "elements": "Si Si O O Si O O Si O Si Si Si O O O O Si Si O O O O Si O O O O O Si O Si O O O O O Si O Si O Si O O O O O O O O O Si O Si Si Si Si O Si O O O O O Si Si O O O O O O Si O Hf O Hf O O O O O O O O O Hf O Hf Hf O O O O O O Hf Hf O Hf Hf O O O O O O Hf Hf O Hf Hf Hf O O Hf O Hf O O Hf O Hf O O Hf Hf O Hf O O O O O O Hf O O O O Hf O Hf O O O Dy O O Lu Dy O O O Dy O Lu O O O Lu Lu Dy O O", "tags": "01100001000110100010110101011010010101101011100000010111000111101101010122212111112121121221121211112112222111212221222222221211222111221122111111111111111111111111", "positions_angstrom": [[4.136, 7.156, 6.248], [7.506, 10.21, 12.065], [5.16, 2.245, 13.085], [8.192, 3.64, 8.566], [0.783, 10.255, 5.9], [3.46, 0.611, 8.932], [5.888, 6.121, 8.466], [4.121, 6.39, 11.651], [10.328, 5.417, 7.845], [1.398, 2.364, 6.393], [1.23, 7.497, 5.819], [8.46, 6.277, 13.099], [8.362, 9.363, 10.932], [1.045, 3.868, 5.969], [2.379, 3.271, 9.866], [9.166, 0.664, 8.765], [3.33, 0.616, 7.324], [4.938, 7.411, 8.863], [4.995, 6.29, 13.019], [4.761, 0.127, 6.785], [4.069, 0.402, 11.458], [0.226, 8.217, 11.476], [5.347, 4.935, 7.444], [1.779, 1.214, 14.024], [4.253, 4.158, 8.354], [6.339, 9.309, 12.688], [7.31, 9.97, 7.001], [1.368, 6.617, 9.785], [9.228, 8.028, 10.812], [4.71, 5.647, 6.129], [1.247, 2.532, 10.733], [0.608, 2.029, 7.774], [0.932, 1.259, 5.264], [1.563, 0.945, 10.767], [3.703, 7.352, 7.807], [4.016, 4.915, 11.012], [5.804, 9.42, 7.069], [4.954, 2.627, 10.426], [1.298, 2.762, 13.762], [8.168, 1.87, 6.619], [9.668, 2.283, 8.754], [9.794, 10.191, 6.496], [1.167, 3.126, 12.212], [6.736, 0.961, 11.33], [2.446, 9.06, 10.321], [0.265, 6.257, 5.376], [1.03, 7.616, 7.448], [5.348, 8.243, 6.001], [2.071, 10.156, 6.918], [5.714, 8.797, 8.573], [7.937, 3.423, 6.993], [10.257, 2.778, 10.144], [8.584, 0.428, 7.243], [2.904, 0.108, 10.369], [3.924, 3.749, 9.888], [1.68, 7.76, 10.909], [6.418, 3.913, 6.816], [10.377, 4.962, 6.282], [2.784, 7.264, 5.391], [4.673, 7.341, 10.448], [8.542, 0.2, 13.202], [2.485, 3.645, 14.348], [9.355, 4.605, 17.732], [0.256, 6.779, 8.613], [0.301, 7.13, 14.508], [8.445, 6.816, 11.588], [2.973, 2.084, 6.695], [9.485, 7.556, 9.267], [0.846, 8.879, 5.049], [2.65, 7.044, 12.0], [8.918, 4.305, 6.038], [5.247, 1.54, 11.613], [3.17, -0.322, 23.479], [9.79, 6.676, 22.016], [5.656, 1.427, 21.716], [8.215, 4.749, 19.307], [5.654, 4.926, 21.723], [4.656, 3.445, 15.658], [6.597, 9.256, 16.077], [4.058, 9.642, 15.015], [7.17, 3.786, 15.884], [4.118, 8.734, 17.721], [0.405, 8.424, 21.724], [6.545, 5.322, 18.25], [0.403, 4.927, 21.729], [2.943, 8.321, 15.957], [1.589, 9.563, 16.514], [1.877, 1.427, 23.108], [5.776, 9.954, 17.724], [8.419, 3.175, 23.484], [8.38, 1.432, 21.52], [7.264, 2.859, 18.769], [9.578, -0.382, 19.885], [3.133, 1.434, 21.524], [9.305, 8.45, 17.765], [9.79, 3.176, 22.013], [3.36, 1.497, 19.087], [-0.095, 8.657, 14.254], [0.7, 3.268, 18.133], [8.564, 1.471, 19.422], [5.655, 8.425, 21.72], [1.218, 5.083, 19.131], [10.094, 1.529, 18.126], [3.131, 8.424, 21.527], [3.168, 3.176, 23.482], [8.377, 4.925, 21.528], [1.876, 4.925, 23.112], [2.881, 8.678, 19.417], [7.313, -0.062, 18.881], [8.222, 8.512, 19.417], [1.876, 8.425, 23.111], [0.263, -0.456, 17.923], [8.419, -0.321, 23.474], [8.417, 6.676, 23.486], [7.125, 8.425, 23.108], [9.098, 6.62, 19.734], [9.793, -0.323, 22.007], [5.978, 3.175, 23.534], [3.128, 4.925, 21.526], [7.127, 1.427, 23.104], [3.168, 6.675, 23.481], [4.543, -0.323, 22.01], [5.98, -0.322, 23.534], [0.728, 3.175, 23.54], [3.09, 4.718, 19.517], [7.125, 4.925, 23.111], [9.578, 3.251, 19.938], [5.857, 3.483, 17.354], [0.73, -0.323, 23.534], [0.727, 6.678, 23.544], [5.977, 6.677, 23.536], [1.021, 8.28, 19.03], [4.412, -0.284, 19.82], [4.151, 4.751, 17.75], [4.539, 3.176, 22.008], [8.379, 8.422, 21.526], [4.479, 3.168, 19.851], [2.003, 2.905, 19.63], [0.405, 1.428, 21.72], [4.54, 6.674, 22.01], [4.704, 6.787, 15.855], [5.006, 6.702, 17.872], [4.058, 6.692, 19.782], [1.0, 4.495, 16.534], [1.884, 6.905, 14.803], [0.32, 6.548, 17.886], [4.99, 1.361, 17.503], [9.912, 6.705, 15.843], [10.285, 0.357, 14.273], [3.545, 1.518, 15.364], [10.314, 2.754, 14.459], [7.893, 4.807, 13.437], [6.451, 8.022, 18.611], [5.856, 4.118, 13.927], [2.384, 2.088, 17.266], [8.615, 8.643, 15.722], [9.606, -0.047, 16.181], [7.73, 7.29, 14.164], [10.092, 6.062, 13.485], [2.92, 5.056, 15.85], [5.663, 8.192, 14.199], [9.257, 4.421, 15.414], [1.977, 0.018, 19.096], [2.613, 6.817, 17.438]]}, "notes_on_the_results": {"known_limit": "Where our DFT code holds a lanthanide's 4f shell in the core, it uses pslibrary's PAW files with an added f projector. That projector was set by agreement with VASP, so a repeat in VASP isn't wholly independent. "}, "run_times": ["melt and quench of 2 cells with the learned potential PET-MAD, 64 runs (164 atoms): 3,044 to 5,144 s each on 4 vCPUs (AMD EPYC).", "r²SCAN relaxation in our DFT code, 128 runs (164 atoms): 127 to 1,263 s each on 16 vCPUs (AMD EPYC, Intel Xeon).", "HSE06 single point in our DFT code, 4 runs (164 atoms): 567 to 900 s each on 16 vCPUs (AMD EPYC)."]}